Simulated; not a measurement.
{"formula": "CoRh6Pt2", "space_group": "C2/m", "property": "Bader charges", "method": {"name": "r²SCAN, with Bader's analysis of the density", "program": "our DFT code", "known_error": "In our tests on over 100 crystals, our DFT code's and VASP's mean charges of an element differed by 0.01 e in the median, and by about 0.3 e at most, in perchlorates, where our DFT code's match a calculation with all the electrons."}, "notes": ["Sites are numbered by element in the order of the structure's list, and are given only where an element's atoms differ by 0.05 e or more.", "A Bader charge is not an oxidation state: in a salt it's usually smaller, and in an alloy it also counts how the atoms share the space.", "Our own script averages the atoms' charges, and gives any maximum of the density on a bond between two like atoms of a non-metal or metalloid to those atoms.", "Electrons between the atoms, as in an electride, count as an atom's unless the density has a maximum there.", "The values leave out spin–orbit coupling.", "The remaining notes are on the crystal's structure and ground state.", "r²SCAN puts the magnetic metals Cr, Fe and Co too low in energy beside many of their compounds, so one that has been made can seem unstable, most of all where that element is among its competing phases.", "r²SCAN can give a metal moments that are too large, or that the real one lacks, and can choose the wrong order."], "values": {"mean_charges_e": {"Co": 0.5, "Rh": 0.0, "Pt": -0.25}, "charges_of_unlike_sites_e": {"Rh1": 0.07, "Rh2": -0.07, "Rh3": 0.0}, "mean_basin_volumes_Å3": {"Co": 10.1, "Rh": 13.9, "Pt": 15.6}}, "structure": {"cell": {"a": 8.525, "b": 3.809, "c": 8.1, "beta": 108.5}, "sites": [["Co", "2a", 0, 0, 0], ["Rh", "4i", 0.0024, 0, 0.6776], ["Rh", "4i", 0.3315, 0, 0.1055], ["Rh", "4i", 0.3407, 0, 0.7877], ["Pt", "4i", 0.3337, 0, 0.4421]], "relaxed_in": "r²SCAN", "starting_structure": "a calculated one from the Alexandria database"}, "ground_state": {"method": "r²SCAN", "program": "our DFT code", "energy_above_hull_meV_per_atom": 40, "magnetic_order": "antiferromagnetic"}, "run_times": {"this_property": ["Our DFT code, r²SCAN single point with Bader charges (18 atoms, 400 k-points, spin-polarised): 2.4 min on 16 vCPUs (Intel Xeon)."]}}